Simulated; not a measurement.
{"formula": "Fe3V(PO4)4", "space_group": "Pm", "property": "relaxed structure and formation energy", "method": {"name": "r²SCAN+U (U = 2.5 eV on Fe and 1 eV on V)", "program": "dft", "known_error": "On oxides and halides with a U in our tests, it missed measured formation enthalpies by 0.03 eV per atom and volumes by 1% on average. Its competing phases and elements may have used any of our builds. Put on one zero, their energies agreed within 0.13 meV per atom in nine of ten, but about one magnetic run in fifty ended in another state."}, "notes": ["A learned potential took the relaxation's first steps, and DFT finished it. No distortion of lower symmetry was looked for, except any that an order of spins or orbitals brings, so the crystal may be unstable against one.", "The hull is built from a list of measured and predicted phases of these elements, in the same method. Most of those were relaxed by a learned potential and then loosely by DFT, which in a few left the potential's cell as it was.", "The energies of the metals with a U, and of O₂, F₂ and Cl₂, each have a shift that is fitted to measured formation enthalpies.", "A label such as Fe1 counts that element's sites, in the structure's order.", "The formation energy is relative to Fe's fitted energy, V's fitted energy, black P (measured enthalpies usually start from red P or else from white P, which lies higher) and O₂'s fitted energy.", "Its gap is called direct or indirect in the zone of the magnetic cell, which is twice as large as the crystal's primitive cell and folds its bands.", "In our tests on oxides, the gap in r²SCAN with a U missed measured ones by 0.5 eV on average, and was about as often too wide as too narrow.", "r²SCAN+U can choose the wrong magnetic order, or give one to a crystal that really has none."], "caution": "Some of these results are doubtful; see the notes after them.", "structure": {"cell": {"a": 4.824, "b": 5.812, "c": 9.878, "beta": 89.78}, "sites": [["Fe", "1a", 0, 0, 0], ["Fe", "1a", 0.4215, 0, 0.4985], ["Fe", "1b", 0.5009, 0.5, 0.9522], ["V", "1b", 0.9306, 0.5, 0.4565], ["P", "1a", 0.5537, 0, 0.8206], ["P", "1a", 0.8661, 0, 0.3216], ["P", "1b", 0.0521, 0.5, 0.1301], ["P", "1b", 0.3642, 0.5, 0.6319], ["O", "1a", 0.1759, 0, 0.3459], ["O", "1a", 0.244, 0, 0.8454], ["O", "1a", 0.616, 0, 0.6702], ["O", "1a", 0.8054, 0, 0.1709], ["O", "1b", 0.1103, 0.5, 0.2803], ["O", "1b", 0.3018, 0.5, 0.7817], ["O", "1b", 0.6719, 0.5, 0.6049], ["O", "1b", 0.7429, 0.5, 0.1055], ["O", "2c", 0.2004, 0.2956, 0.0556], ["O", "2c", 0.2158, 0.2957, 0.557], ["O", "2c", 0.7005, 0.2047, 0.895], ["O", "2c", 0.719, 0.2052, 0.3953]], "relaxed_in": "r²SCAN+U (U = 2.5 eV on Fe and 1 eV on V)", "before_relaxation": {"source": "a calculated one from the Materials Project", "space_group": "Pm", "cell": {"a": 4.881, "b": 5.877, "c": 9.981, "beta": 90.01}, "sites": [["Fe", "1a", 0, 0, 0], ["Fe", "1a", 0.4091, 0, 0.4986], ["Fe", "1b", 0.4999, 0.5, 0.9517], ["V", "1b", 0.92, 0.5, 0.455], ["P", "1a", 0.551, 0, 0.8201], ["P", "1a", 0.852, 0, 0.3205], ["P", "1b", 0.0521, 0.5, 0.13], ["P", "1b", 0.3554, 0.5, 0.6327], ["O", "1a", 0.1602, 0, 0.3478], ["O", "1a", 0.2431, 0, 0.8472], ["O", "1a", 0.6062, 0, 0.6698], ["O", "1a", 0.7995, 0, 0.1693], ["O", "1b", 0.1074, 0.5, 0.2798], ["O", "1b", 0.2959, 0.5, 0.7827], ["O", "1b", 0.661, 0.5, 0.6057], ["O", "1b", 0.744, 0.5, 0.1036], ["O", "2c", 0.2004, 0.2957, 0.0569], ["O", "2c", 0.2048, 0.2958, 0.5589], ["O", "2c", 0.6997, 0.2044, 0.8933], ["O", "2c", 0.7026, 0.2043, 0.3929]]}}, "values": {"formation_energy_eV_per_atom": -2.279, "energy_above_hull_meV_per_atom": 12, "band_gap_eV": 1.19, "gap_is_direct": false, "least_direct_gap_eV": 1.28, "density_g_per_cm3": 3.59, "volume_Å3_per_atom": 11.54, "magnetic_order": "antiferromagnetic", "kind_of_order_is_decided_in_this_method": true, "net_moment_μB_per_formula_unit": 0.0, "dimensions_of_bonding": 3, "is_polar": true, "nearest_neighbours_Å": {"P–O": 1.51, "Fe–O": 1.92, "V–O": 1.92}, "neighbours": {"Fe1, Fe2 and Fe3": "6 O at 1.92 to 2.14 Å [FeO₆ octahedron, uneven bonds, angles 67 to 114°]", "V": "6 O at 1.92 to 2.08 Å [VO₆ octahedron, angles 70 to 111°]", "P1, P2, P3 and P4": "4 O at 1.51 to 1.57 Å", "O1, O2, O3, O4, O6 and O8": "1 P at 1.51 to 1.52 Å and 1 Fe at 1.92 to 1.94 Å (P–O–Fe 137 to 140°)", "O5 and O7": "1 P at 1.51 Å and 1 V at 1.92 to 1.94 Å (P–O–V 140 to 143°)", "O9 and O11": "1 P at 1.57 Å and 2 Fe at 2.05 to 2.14 Å", "O10 and O12": "1 P at 1.57 Å, 1 Fe at 2.07 to 2.12 Å and 1 V at 2.07 to 2.08 Å"}, "shortest_distances_of_other_pairs_Å": {"Fe–V": 3.77, "Fe–Fe": 3.8}, "lowest_mixture_of_other_formulas": [{"formula": "FePO4", "space_group": "P-1", "share_of_atoms": 0.75, "formation_energy_eV_per_atom": -2.197, "structure_is_from": "the Materials Project"}, {"formula": "VPO4", "space_group": "Cmcm", "share_of_atoms": 0.25, "formation_energy_eV_per_atom": -2.574, "structure_is_from": "the Materials Project"}], "energy_above_that_mixture_meV_per_atom": 12}, "notes_on_the_results": {"notes": ["Through their 6 O, Fe1 and Fe3 each share an edge with 1 P, and corners with 4 Fe (Fe–O–Fe 130 to 131°) and 4 P. Through its 6 O, Fe2 shares an edge with 1 P, and corners with 4 V and 4 P. Through its 6 O, V shares an edge with 1 P, and corners with 4 Fe and 4 P. Through its 4 O, each P shares edges with 0 to 1 Fe and 0 to 1 V, and corners with 2 to 4 Fe and 0 to 2 V.", "The FePO₄ in the mixture lies 17 meV per atom below a measured form, which is in space group P3_121 (COD 1518115).", "No other structure of this formula was found to lie lower.", "Occupations of the d shells' natural orbitals, out of 1 for each spin, with U = 2.5 eV on Fe and 1 eV on V: Fe1, majority 1.00 × 2, 0.99 × 3 and minority 0.23, 0.20, 0.11, 0.10, 0.08; Fe2, majority 1.00 × 3, 0.99 × 2 and minority 0.23, 0.21, 0.11, 0.10, 0.08; Fe3, majority 1.00 × 2, 0.99 × 3 and minority 0.23, 0.21, 0.10 × 2, 0.09; V, majority 0.98 × 2, 0.23, 0.20, 0.15 and minority 0.20, 0.18, 0.11, 0.07, 0.06.", "The electrons with a U may settle in several states, and this is the lowest that a search found in this cell."]}, "run_times": {"relaxation_and_ground_state": ["The learned potential PET-OMat, first guess at the structure, which DFT may not use (24 atoms): 10 s on 4 vCPUs (Intel Xeon).", "r²SCAN+U single point, 4 runs (24 atoms): from 33 s (48 k-points, light settings) to 55 s (36 k-points, spin-polarised) on 4 vCPUs (AMD EPYC), summing to 3.2 min.", "r²SCAN+U single point, 43 runs (spin-polarised): from 12 s (24 atoms, 48 k-points, light settings) to 72 s (48 atoms, 64 k-points) on 16 vCPUs (AMD EPYC), summing to 17 min.", "r²SCAN+U search for the lowest filling of the orbitals (24 atoms, 12 k-points, spin-polarised, light settings): 5.6 min on 4 vCPUs (AMD EPYC).", "r²SCAN+U search for the lowest filling of the orbitals (48 atoms, 9 k-points, spin-polarised, light settings): 34 s on 16 vCPUs (AMD EPYC).", "r²SCAN+U relaxation, 6 runs: from 26 s (24 atoms, 150 k-points, 2 steps) to 37 s (24 atoms, 36 k-points, spin-polarised, 5 steps) on 16 vCPUs (AMD EPYC), summing to 3.2 min.", "r²SCAN+U single point with band energies, 2 runs (48 atoms, 64 k-points, spin-polarised): 74 s (bands at 40 k-points) and 86 s (bands at 71 k-points) on 16 vCPUs (AMD EPYC).", "Together these used 6.9 vCPU-hours."]}}